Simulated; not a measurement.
{"formula": "TaRhPt2", "space_group": "Amm2", "property": "electric field gradients and quadrupole couplings", "method": {"name": "r²SCAN", "program": "dft", "known_error": "These runs use's own PAW data, which differ from the ground state's."}, "notes": ["The gradients are for atoms at rest. Vzz is the tensor's principal value of largest size. A coupling is the size of eQVzz/h, for the isotope's tabulated quadrupole moment Q (Stone, IAEA, INDC(NDS)-0833, 2021). A site's number counts its element's sites in the structure's order.", "Spin–orbit coupling is left out, which can move the gradients at and beside Ta and Pt. In our tests it moved some heavy elements' by next to nothing, and Bi's in Bi₂Se₃ by over half."], "caution": "Some of these results are doubtful; see the notes after them.", "values": {"sites": {"Ta1": {"Vzz_1e21_V_per_m2": -8.08, "asymmetry": 0.15, "isotope": "181Ta", "quadrupole_coupling_size_MHz": 619, "highest_NQR_line_MHz": 132}, "Ta2": {"Vzz_1e21_V_per_m2": -8.13, "asymmetry": 0.15, "isotope": "181Ta", "quadrupole_coupling_size_MHz": 623, "highest_NQR_line_MHz": 133}, "Rh": {"Vzz_1e21_V_per_m2": 3.87, "asymmetry": 0.19}, "Pt1": {"Vzz_1e21_V_per_m2": 7.6, "asymmetry": 0.06, "Vzz_axis": "along b (towards a neighbouring Ta)"}, "Pt2": {"Vzz_1e21_V_per_m2": -10.7, "asymmetry": 0.29, "Vzz_axis": "along a"}, "Pt3": {"Vzz_1e21_V_per_m2": -10.6, "asymmetry": 0.67, "Vzz_axis": "along a"}}}, "structure": {"cell": {"a": 4.487, "b": 5.615, "c": 9.64}, "sites": [["Ta", "2a", 0, 0, 0], ["Ta", "2b", 0.5, 0, 0.329], ["Rh", "4d", 0, 0.2487, 0.7498], ["Pt", "2a", 0, 0, 0.4973], ["Pt", "2b", 0.5, 0, 0.8305], ["Pt", "4e", 0.5, 0.2485, 0.0831]], "relaxed_in": "r²SCAN", "starting_structure": "a guess, made by putting other elements into another crystal's structure, and relaxing or resizing it with learned potentials"}, "ground_state": {"method": "r²SCAN", "program": "dft", "energy_above_hull_meV_per_atom": 19, "magnetic_order": "none"}, "notes_on_the_results": {"notes": ["By Löwdin's projections in the DFT code, Pt1's d orbitals hold 8.90 electrons, and dxy + dx²−y² − (dxz + dyz)/2 − dz² is 0.00, with z along the axis of Vzz; Pt2's d orbitals hold 8.89 electrons, and dxy + dx²−y² − (dxz + dyz)/2 − dz² is +0.02, with z along the axis of Vzz; Pt3's d orbitals hold 8.90 electrons, and dxy + dx²−y² − (dxz + dyz)/2 − dz² is +0.01, with z along the axis of Vzz. These counts move charge from anions to cations, so they compare only between sites with like neighbours, and to about 0.03 electron. A positive imbalance makes Vzz more positive, but uneven p orbitals, which aren't counted, often outweigh it.", "The gradient at Pt1, Pt2 and Pt3 is what is left of large parts that cancel.", "At Ta1, Ta2 and Rh, a coarser mesh of k-points may change the gradient by up to a quarter, or by 0.04 × 10²¹ V/m² where it is small.", "We haven't compared a gradient at Pt1, Pt2 and Pt3 with measurement, so the known error doesn't cover it.", "The remaining notes are on the crystal's structure and ground state.", "The crystal lies 19 meV per atom above another structure of this formula, one from our own calculations in space group Cmcm."]}, "run_times": {"this_property": ["r²SCAN single point with electric field gradients (8 atoms, 3,120 k-points): 4.0 min on 4 vCPUs (Intel Xeon).", "r²SCAN single point with electric field gradients on a coarser k-mesh as a check (8 atoms, 1,536 k-points): 2.9 min on 4 vCPUs (Intel Xeon).", "r²SCAN single point (8 atoms, 756 k-points): 51 s on 4 vCPUs (AMD EPYC).", "Together these used 31 vCPU-minutes."]}}